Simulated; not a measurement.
{"formula": "LiPbVCl6", "space_group": "P312", "property": "band gap", "method": {"name": "HSE06, without phonons or spin–orbit coupling, but for the values that name the coupling", "program": "dft", "known_error": "In our tests on 44 magnetic insulators of 3d metals, HSE06 missed the measured gap, mostly an edge of absorption, by 0.7 eV on average, and was usually too wide."}, "notes": ["Whether the gap is direct is judged in the zone of the magnetic cell, which is twice as large as the crystal's primitive cell and folds its bands.", "Excitations within a partly filled d shell can absorb light far below this gap.", "That is with the moments along c, and is only an estimate, since a magnet's band edges may be other states in the two methods.", "The remaining notes are on the crystal's structure and ground state.", "r²SCAN+U can choose the wrong magnetic order, or give one to a crystal that really has none."], "structure": {"cell": {"a": 6.449, "c": 6.14}, "sites": [["Li", "1a", 0, 0, 0], ["Pb", "1d", "1/3", "2/3", 0.5], ["V", "1e", "2/3", "1/3", 0], ["Cl", "6l", 0.3501, 0.0394, 0.7773]], "relaxed_in": "r²SCAN+U (U = 1 eV on V)", "starting_structure": "a calculated one from the Alexandria database"}, "values": {"band_gap_eV": 2.83, "gap_type": "indirect", "least_direct_gap_eV": 2.86, "band_gap_with_spin_orbit_eV": 2.81, "sizes_of_the_largest_moments_within_atomic_spheres_μB": {"V": 1.76}}, "ground_state": {"method": "r²SCAN+U", "program": "dft", "energy_above_hull_meV_per_atom": 25, "band_gap_eV": 1.52, "band_gap_with_spin_orbit_eV": 1.5, "magnetic_order": "antiferromagnetic"}, "notes_on_the_results": {"notes": ["The gap with spin–orbit coupling is HSE06's, less the 0.02 eV that the coupling takes from the gap in r²SCAN+U on this structure."]}, "run_times": {"this_property": ["HSE06 single point with band energies (18 atoms, 32 k-points, bands at 2 k-points, spin-polarised): 2.1 min on 16 vCPUs (Intel Xeon)."]}}